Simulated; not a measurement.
{"formula": "Pd6AlBi", "space_group": "P4/mmm", "property": "relaxed structure and formation energy", "method": {"name": "r²SCAN", "program": "dft", "known_error": "On alloys and other crystals with few anions or none in our tests, it missed measured formation enthalpies by 0.05 eV per atom and volumes by 1.5% on average. Its competing phases and elements may have used one too. Put on one zero, their energies agreed within 0.13 meV per atom in nine of ten, but about one magnetic run in fifty ended in another state."}, "notes": ["A learned potential took the relaxation's first steps, and DFT finished it. No distortion of lower symmetry was looked for, except any that an order of spins or orbitals brings, so the crystal may be unstable against one.", "The values with spin–orbit coupling rest on a further run, with no atom moved. All the others leave it out. In our tests on four compounds of Pb, formation energies lay 0.12 eV per atom below measured enthalpies on average without the coupling, and 0.03 below with it.", "The hull is built from a list of measured and predicted phases of these elements, in the same method. Most of those were relaxed by a learned potential and then loosely by DFT, which in a few left the potential's cell as it was.", "In our tests the cohesive energies of 22 transition metals missed by 0.4 eV per atom on average, and a compound carries its elements' errors in proportion.", "Without spin–orbit coupling, which lowers free atoms of Tl, Pb, Bi and Po, the cohesive energy is too high.", "The states at the Fermi level are averaged over about 0.1 eV.", "A label such as Pd1 counts that element's sites, in the structure's order.", "Our list of phases has no other structure of this formula, so none was compared."], "values": {"formation_energy_eV_per_atom": -0.442, "energy_above_hull_meV_per_atom": 4, "cohesive_energy_eV_per_atom": 4.25, "band_gap_eV": 0.0, "states_at_fermi_level_per_eV_per_atom": 0.23, "unenhanced_sommerfeld_coefficient_mJ_per_K2_per_mol_of_atoms": 0.53, "density_g_per_cm3": 11.47, "volume_Å3_per_atom": 15.83, "magnetic_order": "none", "formation_energy_with_spin_orbit_eV_per_atom": -0.413, "band_gap_with_spin_orbit_eV": 0.0, "states_at_fermi_level_with_spin_orbit_per_eV_per_atom": 0.23, "dimensions_of_bonding": 3, "is_polar": false, "nearest_neighbours_Å": {"Pd–Al": 2.72, "Pd–Pd": 2.72, "Pd–Bi": 2.83}, "neighbours": {"Pd1": "8 Pd at 2.72 Å and 4 Al at 2.83 Å [cuboctahedron]", "Pd2": "4 Bi at 2.83 Å and 8 Pd at 2.91 Å [cuboctahedron]", "Pd3": "8 Pd (2 at 2.72, 4 at 2.83 and 2 at 2.91 Å), 2 Al at 2.72 Å and 2 Bi at 2.91 Å [cuboctahedron]", "Al": "12 Pd (8 at 2.72 and 4 at 2.83 Å) [cuboctahedron]", "Bi": "12 Pd (4 at 2.83 and 8 at 2.91 Å) [cuboctahedron]"}, "shortest_distances_of_other_pairs_Å": {"Al–Bi": 3.97, "Al–Al": 4.0, "Bi–Bi": 4.0}, "lowest_mixture_of_other_formulas": [{"formula": "Pd13Al5", "space_group": "C2/m", "share_of_atoms": 0.45, "formation_energy_eV_per_atom": -0.714, "structure_is_by_analogy": true}, {"formula": "Pd3Bi", "space_group": "Pmma", "share_of_atoms": 0.4, "formation_energy_eV_per_atom": -0.239, "structure_is_from": "the Materials Project"}, {"formula": "Pd5Bi", "space_group": "C2/m", "share_of_atoms": 0.15, "formation_energy_eV_per_atom": -0.195, "structure_is_from": "Alexandria"}], "energy_above_that_mixture_meV_per_atom": 4}, "structure": {"cell": {"a": 3.996, "c": 7.933}, "sites": [["Pd", "1a", 0, 0, 0], ["Pd", "1b", 0, 0, 0.5], ["Pd", "4i", 0, 0.5, 0.2327], ["Al", "1c", 0.5, 0.5, 0], ["Bi", "1d", 0.5, 0.5, 0.5]], "relaxed_in": "r²SCAN", "before_relaxation": {"source": "a calculated one from the Alexandria database", "space_group": "P4/mmm", "cell": {"a": 4.034, "c": 8.007}, "sites": [["Pd", "1a", 0, 0, 0], ["Pd", "1b", 0, 0, 0.5], ["Pd", "4i", 0, 0.5, 0.2328], ["Al", "1c", 0.5, 0.5, 0], ["Bi", "1d", 0.5, 0.5, 0.5]]}}, "notes_on_the_results": {"notes": ["The formation energy is relative to fcc Pd (ferromagnetic in r²SCAN, unlike the real metal; the moments lower it by about 10 meV per atom), fcc Al and rhombohedral Bi.", "The relaxed crystal is itself among the listed phases, one from Alexandria.", "No lower state came from starting with parallel spins.", "Its electrons could fill whole bands, but these overlap the next by at least 0.88 eV."]}, "run_times": {"relaxation_and_ground_state": ["The learned potential PET-MAD, first guess at the structure, which DFT may not use (8 atoms): 10 s on 4 vCPUs (Intel Xeon).", "r²SCAN single point, 5 runs (8 atoms): from 8 s (294 k-points, light settings) to 23 s (810 k-points) on 4 vCPUs (AMD EPYC), summing to 76 s.", "r²SCAN relaxation (8 atoms, 294 k-points, 5 steps): 16 s on 4 vCPUs (AMD EPYC).", "r²SCAN single point with band energies (8 atoms, 384 k-points, bands at 178 k-points): 17 s on 4 vCPUs (AMD EPYC).", "r²SCAN single point with density of states (8 atoms, 144 k-points, 1,152-point k-mesh for the density of states): 18 s on 4 vCPUs (AMD EPYC).", "r²SCAN+SOC single point with density of states (8 atoms, 144 k-points, 1,152-point k-mesh for the density of states): 15 s on 16 vCPUs (Intel Xeon).", "Together these used 13 vCPU-minutes."]}}